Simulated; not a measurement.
{"formula": "Ba3P2Se8", "space_group": "P2_1/c", "property": "refractive index and optical absorption", "method": {"name": "r²SCAN+rVV10 by independent particles, moved to HSE06's gap, without excitons, local fields, phonons or spin–orbit coupling", "program": "dft", "known_error": "In our tests on 54 crystals with direct gaps over 1.2 eV, it missed the refractive index measured below the gap by 3% on average, while Abbe numbers were about a quarter too high, and absorption near the edge was often only half the measured."}, "notes": ["Local fields, which are strong in a molecule or a molecular ion, would lower the index most along its bonds, and can halve the birefringence.", "The onsets share the error of HSE06's gap. In our tests on 150 semiconductors to which it gave 1 to 4 eV, HSE06 missed the measured gap by 0.3 eV on average, and was up to about 1 eV too narrow in ionic ones.", "The remaining notes are on the crystal's structure and ground state.", "The gap in r²SCAN+rVV10 is typically 20 to 30% too narrow, by our tests."], "caution": "Some of these results are doubtful; see the notes after them.", "values": {"refractive_index_at_long_wavelengths": 2.45, "electronic_permittivity": 6.01, "refractive_index_at_589_nm": 2.65, "refractive_index_at_589_nm_by_polarisation": {"at 25° from a": 2.57, "along b": 2.68, "at 25° from c": 2.69}, "birefringence_at_long_wavelengths": 0.086, "birefringence_at_589_nm": 0.118, "abbe_number": null, "onset_of_direct_absorption_at_1_per_μm_eV": 2.57, "onset_above_band_gap_eV": 0.54, "onset_of_direct_absorption_at_10_per_μm_eV": 3.15, "direct_absorption_at_589_nm_per_μm": 0.016, "efficiency_of_an_ideal_solar_cell_0.5_μm_thick_by_direct_absorption_percent": 10.3}, "structure": {"cell": {"a": 18.019, "b": 6.888, "c": 12.241, "beta": 89.69}, "sites": [["Ba", "4e", 0.0783, 0.0083, 0.1478], ["Ba", "4e", 0.2545, 0.0682, 0.4719], ["Ba", "4e", 0.4231, 0.516, 0.3271], ["P", "4e", 0.1389, 0.5459, 0.3326], ["P", "4e", 0.3619, 0.0206, 0.1673], ["Se", "4e", 0.0695, 0.716, 0.8975], ["Se", "4e", 0.0908, 0.2309, 0.8927], ["Se", "4e", 0.1248, 0.5472, 0.1537], ["Se", "4e", 0.2486, 0.5856, 0.409], ["Se", "4e", 0.2513, 0.1429, 0.2005], ["Se", "4e", 0.3781, 0.7345, 0.0913], ["Se", "4e", 0.4199, 0.0098, 0.326], ["Se", "4e", 0.421, 0.2345, 0.0646]], "relaxed_in": "r²SCAN+rVV10", "starting_structure": "a calculated one from the Materials Project"}, "ground_state": {"method": "r²SCAN+rVV10", "program": "dft", "energy_above_hull_meV_per_atom": 7, "magnetic_order": "none"}, "notes_on_the_results": {"notes": ["Every transition is moved up by 0.53 eV, which makes the least direct gap 2.04 eV, as in HSE06. That is also its band gap.", "The transition across r²SCAN+rVV10's least direct gap, at Γ, is forbidden or nearly so: its Kane energy 2|p|²/m is under 0.01 eV. The first transition at that point whose mean Kane energy is 1 eV or more lies 1.01 eV higher.", "Direct absorption that is under 1 per μm, but can still matter in a thick piece, begins at the least direct gap of 2.04 eV.", "The polarisations' onsets lie close together: their spread, from where one reaches 1 per μm to where all do, is 0.06 eV.", "Up to 9 eV, the mean ε₂, smoothed by 0.1 eV, has peaks of 8.1 at 6.2 eV and 7.9 at 7.2 eV.", "Light of 589 nm lies above the direct gap, so the index there is the real part of a complex one, which we haven't tested and which can change fast with the wavelength. The mean index rises by 0.2154 from 656 to 486 nm, for an Abbe number of 7.7, which doesn't count, since the crystal absorbs at or near those wavelengths.", "Sunlight (AM1.5G) offers 13.8 mA/cm² above the band gap of 2.04 eV, of which a film 500 nm thick on a mirror, with no reflection at its front, absorbs 6.5. With only the radiative loss of a perfect absorber with that gap, a film's efficiency would be 10.3%.", "The remaining notes are on the crystal's structure and ground state.", "Learned potentials relaxed some other structures of this formula and put them higher, and DFT didn't calculate them, so one may still be lower."]}, "run_times": {"this_property": ["HSE06 single point (52 atoms, 4 k-points): 41 s on 32 vCPUs (AMD EPYC).", "r²SCAN+rVV10 single point with independent-particle optics (52 atoms, 12 k-points, 6-point k-mesh for the optics, 662 bands, k·p interpolation between the k-points): 2.5 min on 16 vCPUs (AMD EPYC).", "r²SCAN+rVV10 single point with independent-particle optics (52 atoms, 12 k-points, 1 k-point for the optics, 155 empty bands): 95 s on 16 vCPUs (AMD EPYC).", "Together these used 87 vCPU-minutes."]}}